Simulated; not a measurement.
{"formula": "NiTa2O6", "space_group": "P321", "property": "band gap and magnetic moments under pressure", "method": {"name": "r²SCAN+U (U = 2.4 eV on Ni), from cells of slightly less and more volume with the shape and atoms relaxed, at 0 K", "program": "dft", "known_error": "In our tests of r²SCAN on nine mostly stiff crystals without moments, the gap's dE/d ln V was on average 1.0 eV from the measured one and its dE/dP 7 meV per GPa, though a soft crystal's error per GPa can be many times that, and those tests say nothing of a magnet's slopes."}, "notes": ["The slopes leave out spin–orbit coupling, which can change them.", "The remaining notes are on the crystal's structure and ground state.", "In our tests on oxides of divalent Mn or Ni, the gap in r²SCAN with a U was mostly too narrow, by up to 1.8 eV.", "With spin–orbit coupling a gap in r²SCAN+U is usually too narrow, so it needn't be nearer the real one than the gap without.", "r²SCAN+U can choose the wrong magnetic order, or give one to a crystal that really has none."], "caution": "Some of these results are doubtful; see the notes after them.", "structure": {"cell": {"a": 8.646, "c": 4.571}, "sites": [["Ni", "1a", 0, 0, 0], ["Ni", "2d", "1/3", "2/3", 0.4952], ["Ta", "3e", 0.6376, 0, 0], ["Ta", "3f", 0.3034, 0, 0.5], ["O", "6g", 0.1021, 0.5427, 0.7385], ["O", "6g", 0.1103, 0.8796, 0.7643], ["O", "6g", 0.2118, 0.7793, 0.2572]], "relaxed_in": "r²SCAN+U (U = 2.4 eV on Ni)", "starting_structure": "a calculated one from the Alexandria database"}, "values": {"gap_slope_with_pressure_meV_per_GPa": null, "gap_slope_with_log_volume_eV": null, "least_direct_gap_slope_with_log_volume_eV": null, "log_moment_slope_with_log_volume": 0.03, "hydrostatic_bulk_modulus_GPa": 226}, "ground_state": {"method": "r²SCAN+U", "program": "dft", "energy_above_hull_meV_per_atom": 0, "band_gap_eV": 3.37, "band_gap_with_spin_orbit_eV": 3.26, "magnetic_order": "ferrimagnetic", "kind_of_order_is_decided_in_this_method": false}, "notes_on_the_results": {"notes": ["With 2% less and more volume (steps of 0.02 in ln V), and the shape and atoms relaxed, in the same magnetic order, the pressure changes by +4.69 and −4.33 GPa, which is a bulk modulus of 226 GPa. Each 1% of volume changes a by 0.35% and c by 0.29%.", "The r²SCAN+U gap changes by −12 meV when squeezed and by −4 meV when stretched. Those make no single slope. The squeezed side alone gives a dE/d ln V of 0.61 eV and the stretched side −0.22, and neither counts as a result.", "The least direct gap changes by −14 meV when squeezed and by −6 meV when stretched. Those make no single slope. The squeezed side alone gives a dE/d ln V of 0.72 eV and the stretched side −0.30, and neither counts as a result.", "The integral of the spin density's size, which is 0.23 μB per atom, changes by −0.06% when squeezed and by +0.05% when stretched, so d ln m/d ln V is 0.03. The net moment doesn't change.", "The remaining notes are on the crystal's structure and ground state.", "The magnetic order is undecided, since the lowest states are too close to rank with confidence.", "The gap depends on the order: in r²SCAN+U and on the same k-points, another state, with opposed spins and no net moment, has a gap that is 0.12 eV wider."]}, "run_times": {"this_property": ["r²SCAN+U relaxation in a fixed cell, 5 runs (27 atoms, 180 k-points, spin-polarised): from 47 s (1 step) to 2.0 min (5 steps) on 16 vCPUs (AMD EPYC), summing to 7.6 min.", "r²SCAN+U single point with band energies, 3 runs (27 atoms, 180 k-points, spin-polarised): from 46 s (bands at 28 k-points) to 53 s (bands at 29 k-points) on 16 vCPUs, summing to 2.5 min.", "Together these used 2.7 vCPU-hours."]}}